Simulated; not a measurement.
{"formula": "La2ZnAl", "space_group": "P4/mmm", "property": "surface energy and work function", "of": {"face": "(1 0 0)", "terminations": ["2 La, with ZnAl at 1.87 Å beneath it as cut", "ZnAl, with 2 La at 1.87 Å beneath it as cut"]}, "method": {"name": "r²SCAN on a slab", "program": "dft", "known_error": "In our r²SCAN tests, work functions were 0.2 eV too low on average and up to 0.7 (37 faces of 16 crystals), and five elements' mean surface energies within 21% of measurement; compounds' are untested."}, "notes": ["The surface stress is rough: in our test on one face of a metal, it went from 0.8 to 1.9 N/m with the mesh and the thickness.", "The cut breaks 13.8 La–Al (3.29 Å), 13.8 La–Zn (3.26 Å) and 6.9 La–La (3.74 Å) bonds per nm², for the two new faces together.", "The slab's two sides differ, so its energy and stress are their means, and any pair of numbers is in the order of the terminations.", "The slab is bare and stoichiometric. A learned potential (PET-OMat) chose its cut and starting positions, from which r²SCAN relaxed it, with its middle held. A reconstruction may have been missed, and no other thickness was tried."], "values": {"mean_surface_energy_J_per_m2": 1.16, "work_function_eV": [2.95, 4.19], "mean_tensile_surface_stress_averaged_over_directions_N_per_m": 0.8, "outer_atoms_move_out_from_slab_middle_A": [{"La": -0.12}, {"Zn": -0.06, "Al": -0.24}]}, "structure": {"cell": {"a": 3.742, "c": 7.75}, "sites": [["La", "2g", 0, 0, 0.2466], ["Zn", "1c", 0.5, 0.5, 0], ["Al", "1d", 0.5, 0.5, 0.5]], "relaxed_in": "r²SCAN", "starting_structure": "a calculated one from the Materials Project", "slab": {"atoms": 16, "thickness_A": 15.0, "surface_cell": {"a": 3.74, "b": 7.75, "gamma": 90.0}}}, "ground_state": {"method": "r²SCAN", "program": "dft", "energy_above_hull_meV_per_atom": 43, "magnetic_order": "none"}, "notes_on_the_results": {"notes": ["Another cut of this face gives 1.1 J/m²."]}, "run_times": {"this_property": ["The learned potential PET-OMat, first guess at the structure, which DFT may not use (4 atoms): 11 s on 4 vCPUs (AMD EPYC).", "The learned potential PET-OMat, screening and relaxations of candidate slabs, 3 runs (at most 112 atoms): from 30 s (1 face) to 2.5 min (14 faces) on 16 vCPUs, summing to 3.6 min.", "r²SCAN relaxation in a fixed cell, 4 runs (cell with vacuum): from 16 s (16 atoms, 50 k-points, 4 steps) to 72 s (32 atoms, 30 k-points, 5 steps) on 16 vCPUs, summing to 2.7 min.", "r²SCAN relaxation in a fixed cell (8 atoms, 100 k-points, cell with vacuum, 3 steps): 57 s on 4 vCPUs (Intel Xeon).", "r²SCAN single point, 5 runs: from 12 s (8 atoms, 1,080 k-points) to 97 s (16 atoms, 105 k-points, cell with vacuum) on 16 vCPUs, summing to 4.0 min.", "r²SCAN single point, 5 runs: from 24 s (4 atoms, 2,025 k-points) to 77 s (8 atoms, 1,080 k-points) on 4 vCPUs (Intel Xeon), summing to 4.5 min.", "Together these used 3.1 vCPU-hours.", "These runs were for 5 cuts of its faces together."]}}